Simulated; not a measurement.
{"formula": "HoCoC2", "space_group": "Amm2", "property": "relaxed structure and formation energy", "method": {"name": "r²SCAN", "program": "our DFT code", "known_error": "On compounds of trivalent lanthanides with 4f in the core in our tests, it missed measured volumes by 1.5% and five formation enthalpies by 0.1 eV per atom on average. Its competing phases and elements may have used one too. Put on one zero, their energies agreed within 0.13 meV per atom in nine of ten, but about one magnetic run in fifty ended in another state."}, "notes": ["A learned potential took the relaxation's first steps, and DFT finished it. No distortion of lower symmetry was looked for, except any that an order of spins or orbitals brings, so the crystal may be unstable against one.", "The hull is built from a list of measured and predicted phases of these elements, in the same method. Most of those were relaxed by a learned potential and then loosely by DFT, which in a few left the potential's cell as it was.", "The states at the Fermi level are averaged over about 0.1 eV.", "Ho is calculated as trivalent, with its 4f electrons held in the core, so their moment and levels are left out. Its PAW file is pslibrary's, regenerated with an added f projector that was set by agreement with VASP."], "structure": {"cell": {"a": 3.529, "b": 4.461, "c": 5.944}, "sites": [["Ho", "2a", 0, 0, 0], ["Co", "2b", 0.5, 0, 0.3845], ["C", "4e", 0.5, 0.1542, 0.693]], "relaxed_in": "r²SCAN", "before_relaxation": {"source": "a calculated one from the Materials Project", "space_group": "Amm2", "cell": {"a": 3.528, "b": 4.466, "c": 5.951}, "sites": [["Ho", "2a", 0, 0, 0], ["Co", "2b", 0.5, 0, 0.3841], ["C", "4e", 0.5, 0.1541, 0.6929]]}}, "values": {"formation_energy_eV_per_atom": -0.409, "energy_above_hull_meV_per_atom": 0, "band_gap_eV": 0.0, "states_at_fermi_level_per_eV_per_atom": 0.35, "unenhanced_sommerfeld_coefficient_mJ_per_K2_per_mol_of_atoms": 0.82, "density_g_per_cm3": 8.8, "volume_Å3_per_atom": 11.7, "magnetic_order_without_4f_moments": "none", "dimensions_of_bonding": 3, "is_polar": true, "nearest_neighbours_Å": {"C–C": 1.38, "Co–C": 1.92, "Ho–C": 2.61}, "neighbours": {"Ho": "8 C (4 at 2.61 and 4 at 2.63 Å) and 6 Co (2 at 2.89 and 4 at 2.93 Å)", "Co": "4 C (2 at 1.92 and 2 at 1.96 Å) and 6 Ho (2 at 2.89 and 4 at 2.93 Å)", "C": "1 C at 1.38 Å, 2 Co at 1.92 and 1.96 Å and 4 Ho (2 at 2.61 and 2 at 2.63 Å)"}, "shortest_distances_of_other_pairs_Å": {"Ho–Ho": 3.53, "Co–Co": 3.53}, "lowest_mixture_of_other_formulas": [{"formula": "Ho2CoC4", "space_group": "Ibam", "share_of_atoms": 0.875, "formation_energy_eV_per_atom": -0.394, "structure_is_by_analogy": true}, {"formula": "Co", "share_of_atoms": 0.125}], "energy_above_that_mixture_meV_per_atom": -64}, "measured": ["The measured magnetic order of its Ho atoms is ferromagnetic (quoted by Salamatin et al., arXiv:2003.11601, 2020). The calculation holds the 4f electrons of Ho in the core, and so leaves out their moments.", "A real order can be non-collinear, or repeat over a longer distance than any of the few arrangements that are calculated."], "notes_on_the_results": {"notes": ["The formation energy is relative to hcp Ho (with weak ferromagnetic 5d moments in r²SCAN; another order or stacking of that metal may lie slightly lower), ferromagnetic fcc Co (lower in r²SCAN than its usual form) and graphite.", "Another structure of this formula, one built by analogy with a form of CeCoC₂, in space group Cc, lies 2 meV per atom below the crystal, which counts as a tie, and has nearly the same volume.", "The relaxed crystal is itself among the listed phases, one from the Materials Project, and the Materials Project or the COD lists a sample in its space group.", "Formation energies here have false steps from one lanthanide to the next. The energy above the hull mostly cancels these steps. r²SCAN puts the magnetic metals Cr, Fe and Co too low in energy beside many of their compounds, so one that has been made can seem unstable, most of all where that element is among its competing phases. In our tests, the formation energies of CoSb, Co₂P, Zr₂Co, HfCo₂, FeGe, FeSi and Cr₃Si lay about 0.1 to 0.2 eV per atom above measured ones, but those of Pt's alloys with Cr or Fe (CrPt₃, FePt, FePt₃ and Fe₃Pt) lay about as far below. These calculations overstate the lanthanides' contraction. In our r²SCAN tests against measured cells, insulators' volumes were typically 2% too large with Pr or Nd and 1 to 2% too small with Dy to Tm, against 0.5% too large with Y, La or Lu.", "No lower state came from starting with parallel or opposed spins."]}, "run_times": {"relaxation_and_ground_state": ["The learned potential PET-OMat, first guess at the structure, which DFT may not use (4 atoms): 11 s on 4 vCPUs (AMD EPYC).", "Our DFT code, r²SCAN single point, 11 runs: from 7 s (4 atoms, 640 k-points, light settings) to 26 s (8 atoms, 320 k-points, spin-polarised, light settings) on 4 vCPUs (AMD EPYC), summing to 2.4 min.", "Our DFT code, r²SCAN relaxation (4 atoms, 900 k-points, 6 steps): 16 s on 4 vCPUs (AMD EPYC).", "Our DFT code, r²SCAN relaxation (4 atoms, 4,500 k-points, 9 steps): 21 s on 16 vCPUs (AMD EPYC).", "Our DFT code, r²SCAN single point with band energies (4 atoms, 972 k-points, bands at 674 k-points): 19 s on 4 vCPUs (AMD EPYC).", "Together these used 18 vCPU-minutes."]}}